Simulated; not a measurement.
{"formula": "Fe3Si", "space_group": "I4/mmm", "property": "magnetocrystalline anisotropy and orbital moments", "method": {"name": "r²SCAN with spin–orbit coupling, in the projected form, by second variation, summed by tetrahedra, without the spins' canting", "program": "dft", "known_error": "On 20 ferromagnetic metals in our tests, given their measured structures and orders, it had the measured easy direction for 16 and the anisotropy constant within a factor of two for 10, but another order can reverse its sign. r²SCAN has no unique form for spins that can tilt. On 60 random magnets with small cells, in the DFT code but with smearing, older PAW data and coarser k-meshes, the spin–orbit part in its multicollinear form, which we trust less, differed from the projected form's by a median of 21%, and had the other sign for 6."}, "notes": ["Spin–orbit coupling is added to the collinear state by second variation. In r²SCAN the spin moments within atomic spheres are Fe1 2.61, Fe2 2.58, Fe3 2.58, Si −0.14 μB.", "The anisotropy is for 0 K, and includes the dipolar energy. We haven't tested the orbital moments against measurements.", "An element's sites are numbered as they come in the structure.", "The remaining notes are on the crystal's structure and ground state.", "r²SCAN puts the magnetic metals Cr, Fe and Co too low in energy beside many of their compounds, so one that has been made can seem unstable, most of all where that element is among its competing phases.", "r²SCAN can give a metal moments that are too large, or that the real one lacks, and can choose the wrong order."], "structure": {"cell": {"a": 3.573, "c": 14.48}, "sites": [["Fe", "4c", 0, 0.5, 0], ["Fe", "4d", 0, 0.5, 0.25], ["Fe", "4e", 0, 0, 0.1215], ["Si", "4e", 0, 0, 0.3714]], "relaxed_in": "r²SCAN", "starting_structure": "a calculated one from the Alexandria database"}, "values": {"anisotropy_constant_MJ_per_m3": -0.65, "anisotropy_energy_meV_per_magnetic_atom": -0.063, "easy_plane_at_right_angles_to": "c", "direction_is_clear_of_the_k_point_error": true, "field_that_turns_it_out_of_the_plane_T": 0.88, "spin_magnetisation_T": 1.87, "orbital_moments_μB": {"spins along c": {"Fe1": 0.048, "Fe2": 0.056, "Fe3": 0.046}, "spins along a": {"Fe1": 0.047, "Fe2": 0.058, "Fe3": 0.054}}}, "measured": ["Measured on Fe3Si (D0_3 (AlFe3 type), Fm-3m): magnetic anisotropy constant 0.0108 MJ/m³ (0 K).", "Measured on Fe3Si (Fm-3m): saturation magnetisation 1.24 T."], "ground_state": {"method": "r²SCAN", "program": "dft", "energy_above_hull_meV_per_atom": 20, "magnetic_order": "ferromagnetic"}, "notes_on_the_results": {"notes": ["The spins lie in the plane at right angles to c. Along c they cost 0.063 meV per magnetic atom more, so K = −0.65 MJ/m³, to within about 0.02 from the k-points and how they are summed.", "In meV per magnetic atom, the energy along a less that along c is made of −0.059 from spin–orbit coupling in second variation with smearing, −0.001 from removing the smearing and −0.002 from the dipolar fields between the atoms (without a sample's shape). Half the change in each element's spin–orbit energy is Fe −0.056, Si −0.002. That splits what two elements cause together equally between them, and would add up to the first part if second order were exact.", "Orbital moments are means over a site's atoms, projected on orthogonalised (Löwdin) atomic orbitals, in second variation, and positive where parallel to the atom's spin.", "As a magnet it has no easy axis, and so no magnetic hardness.", "The dipolar part is summed over the spin density of the run without spin–orbit coupling. It leaves out each atom's field on itself, taking an atom to be all the points that lie nearest to it.", "In its projected form, r²SCAN sees the spin density only along the direction that is being tested, so a tilt of the spins away from that direction has no exchange field. Symmetry lets the spins cant when they lie along some of these directions. The projected form leaves out the energy of that canting, which can exceed the whole anisotropy, and reverse its sign.", "The finest k-mesh has 4,096 points. The directions' energies are summed on it by tetrahedra, which have no smearing but converge more slowly with the k-mesh. The density, the spin and orbital moments and the elements' shares have a Gaussian smearing of 0.1 eV. The PAW data and the cutoff, of 561 eV, are the defaults of the DFT code.", "The remaining notes are on the crystal's structure and ground state.", "The crystal lies 20 meV per atom above another structure of this formula, one from our own calculations in space group Pm-3n."]}, "run_times": {"this_property": ["r²SCAN single point (8 atoms, 512 k-points, spin-polarised): 22 s on 4 vCPUs (Intel Xeon).", "NumPy and SciPy, dipolar sum over the spin density: 5 s on 4 vCPUs (Intel Xeon).", "r²SCAN single point with force-theorem magnetic anisotropy, continued from the converged state, 2 runs (8 atoms, 512 k-points, spin-polarised): 49 s and 2.8 min (4,096-point k-mesh for the non-self-consistent bands) on 4 vCPUs (Intel Xeon).", "Together these used 16 vCPU-minutes."]}}